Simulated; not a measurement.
{"formula": "CuSO4", "space_group": "Pnma", "property": "effective masses", "method": {"name": "r²SCAN without spin–orbit coupling or phonons, as the bare bands' conductivity masses, averaged over each edge's carriers at 300 K", "program": "The DFT code and BoltzTraP2 26.3.1"}, "notes": ["A carrier's mass is the harmonic mean over directions.", "The distance to the next band is the least at one k-point, among the states within 0.1 eV of the edge.", "The moments are held in their order, which a real crystal may have lost at 300 K. Another order, even of nearly the same energy, can halve or double a heavy mass.", "Coordinates of k are in the reciprocal axes of the conventional cell.", "The remaining notes are on the crystal's structure and ground state.", "r²SCAN can choose the wrong magnetic order, or give one to a crystal that really has none."], "caution": "Some of these results are doubtful; see the notes after them.", "values": {"electron_mass_mₑ": 6.4, "electron_masses_by_direction_mₑ": {"along c": 5.8, "along a": 6.4, "along b": 7.2}, "electron_density_of_states_mass_mₑ": 5.5, "effective_density_of_conduction_states_at_300_K_per_cm3": 3.2e+20, "conduction_bottom_at": "zone-boundary point k = (0, 0.5, 0)", "distance_to_the_next_conduction_band_of_its_spin_eV": 0.03, "hole_mass_mₑ": 5.5, "hole_masses_by_direction_mₑ": {"along c": 2.6, "along b": 9.1, "along a": 18}, "hole_density_of_states_mass_mₑ": 9.8, "effective_density_of_valence_states_at_300_K_per_cm3": 7.7e+20, "valence_top_at": "near k = (0, 0, 0.43)", "distance_to_the_next_valence_band_of_its_spin_eV": 0.0}, "structure": {"cell": {"a": 8.385, "b": 6.662, "c": 4.878}, "sites": [["Cu", "4a", 0, 0, 0], ["S", "4c", 0.1837, 0.25, 0.447], ["O", "4c", 0.1305, 0.25, 0.7304], ["O", "4c", 0.3662, 0.25, 0.4332], ["O", "8d", 0.1334, 0.0651, 0.3059]], "relaxed_in": "r²SCAN", "starting_structure": "a measured one from the Crystallography Open Database"}, "ground_state": {"method": "r²SCAN", "program": "dft", "energy_above_hull_meV_per_atom": 0, "magnetic_order": "antiferromagnetic"}, "notes_on_the_results": {"notes": ["The gap of these bands, 1.15 eV, is well under HSE06's, 3.82, but HSE06 can overstate the gaps of such compounds, so either may be the nearer.", "The remaining notes are on the crystal's structure and ground state.", "Without a U, the gap in r²SCAN of a compound with moments on an open d shell can be several times too narrow."], "on_the_method": {"known_error": "We have no test on magnets or on bands as narrow as its electrons' and holes', whose masses depend strongly on the functional, and whose real carriers often hop as small polarons."}}, "run_times": {"this_property": ["r²SCAN single point with band energies, 7 runs (24 atoms, 144 k-points, spin-polarised): from 36 s (bands at 1 k-point) to 3.5 min (bands at 320 k-points) on 16 vCPUs, summing to 11 min.", "BoltzTraP2, band interpolation and Boltzmann transport (24 atoms, 10 bands, 583 irreducible k-points): 24 s on 4 vCPUs (Intel Xeon).", "Together these used 3.0 vCPU-hours."]}}